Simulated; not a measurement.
{"formula": "VFe6Al5", "space_group": "C2/m", "property": "altermagnetism and spin splitting", "method": {"name": "r²SCAN", "program": "dft", "known_error": "Its classing of a given order agreed with a second analysis for all 137 antiferromagnets in our tests, so it is as sure as the calculated order and structure."}, "notes": ["These values belong to the calculated collinear order, which may well not be the real one, and another order would have others.", "The remaining notes are on the crystal's structure and ground state.", "r²SCAN puts the magnetic metals Cr, Fe and Co too low in energy beside many of their compounds, so one that has been made can seem unstable, most of all where that element is among its competing phases.", "r²SCAN can give a metal moments that are too large, or that the real one lacks, and can choose the wrong order."], "caution": "The crystal's structure or ground state is in some doubt; see the notes after the results.", "values": {"is_altermagnet": false, "largest_spin_moment_within_a_sphere_μB": 2.09}, "structure": {"cell": {"a": 12.783, "b": 5.837, "c": 4.066, "beta": 105.82}, "sites": [["V", "2a", 0, 0, 0], ["Fe", "4h", 0, 0.2447, 0.5], ["Fe", "8j", 0.1721, 0.2476, 0.139], ["Al", "2b", 0, 0.5, 0], ["Al", "4i", 0.1614, 0, 0.636], ["Al", "4i", 0.3391, 0, 0.3659]], "relaxed_in": "r²SCAN", "starting_structure": "a calculated one from the Alexandria database"}, "ground_state": {"method": "r²SCAN", "program": "dft", "energy_above_hull_meV_per_atom": 72, "magnetic_order": "antiferromagnetic"}, "notes_on_the_results": {"notes": ["In the calculated order, spins are parallel out to 2.54 Å, and opposed in all of the Fe1–Fe1 pairs at 2.86 Å and in all of the Fe2–Fe2 pairs at 2.89 Å. An element's sites are numbered as they come in the structure. The real crystal's pattern can be another.", "It isn't an altermagnet, since a translation takes one spin's atoms to the other's, which makes the two spins' bands the same at every k-point. None of the orders that were searched is one.", "The remaining notes are on the crystal's structure and ground state.", "The crystal's relaxation began in space group Immm with 12 atoms in the primitive cell, and didn't keep that symmetry.", "Against the structure on which the magnetic orders were first compared, the lowest one's relaxation strains the crystal by up to 2.4% and shifts atoms by up to 0.13 Å."]}}